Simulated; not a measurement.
{"formula": "ScZrGe", "space_group": "P4/nmm", "property": "orbital make-up of the electronic states", "method": {"name": "r²SCAN, with Löwdin's projections of the states", "program": "our DFT code", "known_error": "In our tests on 61 crystals, our DFT code and VASP agreed within 0.05 eV on a centre and 1 point on a share nine times in ten, but another choice of orbitals often changes a share by 10 to 60% of itself, and typically moves a centre by 0.1 eV, or by 0.3 for an early metal's d and 0.7 for a metal's p."}, "notes": ["Our DFT code projects the states on free atoms' orbitals, made orthogonal by Löwdin's method, and our own script averages over energy, so counts and shares are approximate.", "A shell's centre is the mean energy of the middle 80% of its filled states, over all its element's atoms, and its marks are the means around their 10% and 90% points. Its count includes its share of the bonds, so a formally empty shell has one too.", "Energies are from the Fermi level, and states are counted down to −17 eV. A shell may have gaps between its marks, so its centre is a mean and needn't be a level. Weight in a distant band can pull a mark far out, and the centre too.", "Densities of states are of both spins, and are converged to about 5%, except beside narrow peaks and in dips. Those at the Fermi level are averaged over about 0.1 eV, so beside a steep edge they take in its tail.", "The rest of the states lies in shells that aren't named, such as most elements' outer s, or in no orbital, as between the atoms. Most metals' empty p shells aren't projected on, so their neighbours' counts and shares take in part of that weight.", "The d shell of Sc is wide enough to take in part of the neighbours' states, so its weight in the filled states and at the Fermi level can be too high."], "values": {"filled_shells": {"Sc 3d": {"electrons_per_atom": 1.7, "centre_eV": -1.72, "lower_mark_eV": -5.2, "upper_mark_eV": -0.4}, "Zr 4d": {"electrons_per_atom": 3.2, "centre_eV": -1.59, "lower_mark_eV": -4.5, "upper_mark_eV": -0.3}, "Ge 4s": {"electrons_per_atom": 1.4, "centre_eV": -8.62, "lower_mark_eV": -9.2, "upper_mark_eV": -6.9}, "Ge 4p": {"electrons_per_atom": 3.4, "centre_eV": -2.44, "lower_mark_eV": -3.9, "upper_mark_eV": -1.0}}, "states_at_the_fermi_level_per_eV_per_atom": 0.58, "mean_states_per_eV_per_atom_in_ranges_from_the_fermi_level": {"−1.5 to 0 eV": 0.77, "−0.3 to 0 eV": 0.56, "0 to 0.3 eV": 0.69, "0 to 1.5 eV": 0.74}, "shares_at_the_fermi_level_percent": {"Zr 4d": 47, "Sc 3d": 37, "Ge 4p": 9, "the rest": 7}, "states_at_the_fermi_level_per_eV_per_atom_of_its_element": {"Sc 3d": 0.64, "Zr 4d": 0.81, "Ge 4s": 0.006, "Ge 4p": 0.15}}, "structure": {"origin_choice": 2, "cell": {"a": 4.071, "c": 7.548}, "sites": [["Sc", "2c", 0.25, 0.25, 0.3488], ["Zr", "2a", 0.75, 0.25, 0], ["Ge", "2c", 0.25, 0.25, 0.7217]], "relaxed_in": "r²SCAN", "starting_structure": "a calculated one from the Alexandria database"}, "ground_state": {"method": "r²SCAN", "program": "our DFT code", "energy_above_hull_meV_per_atom": 64, "magnetic_order": "none"}, "notes_on_the_results": {"notes": ["Within 1.5 eV of the Fermi level the density of states, per eV and atom and averaged over about 0.1 eV, is highest (1.59) at −0.85 eV. It stays above half of that from −1.18 to −0.68 eV. Within 1.5 eV of the Fermi level it is lowest (0.38) at the lower end of that range."]}, "run_times": {"this_property": ["Our DFT code, r²SCAN single point with density of states (6 atoms, 405 k-points, 2,304-point k-mesh for the density of states): 27 s on 4 vCPUs (AMD EPYC)."]}}